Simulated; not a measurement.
{"step": "Co(CH2CHCH2)(CO)3* → Co(CH2CHCH2)(CO)2* + CO*", "covered_by": "CH3*, 8 in the cell, or 5.4 a nm²", "face": "CoSi₂(111)", "about": "Part of a network of reactions for the thermal atomic layer deposition of CoSi2 on itself. The slab was cut from the crystal at rev-vdW-DF2's lattice (a = 5.349 Å), and is 10.7 Å thick, with its lowest 50% of atoms held and Si outermost. In rev-vdW-DF2 it had the lowest surface energy of 18 endings of 9 low-index faces that aren't polar, each in its smallest cell, at chemical potentials midway between those of the film's equilibria with its two neighbouring solids. In rev-vdW-DF2's tests of this slab with Cl, CO and an adatom, a finer k-mesh than the energies' moved an energy of adsorption by up to 0.02 eV (1.6%), a wider cell (where the site was the same) by 0.01 eV (1.2%), and more held layers by 0.09 eV (7.5%), where the percentages are of those energies' mean size.", "method": "Plane-wave PAW DFT in our DFT code. rev-vdW-DF2 made the structures and vibrations, from starts that learned potentials proposed, and r²SCAN+rVV10, optB88-vdW and RPBE are single points on those structures. optB88-vdW is close kin to rev-vdW-DF2, so their agreement shows little. RPBE has no dispersion, so it binds large fragments too weakly, to the slab and to each other. A star marks what is adsorbed. Energies are electronic, with no zero-point energy unless they say so. PET-MAD ran with D3 dispersion. The slab is Co48Si96, with its lowest 72 atoms held, in a cell of 1.49 nm² by 27.5 Å, with a dipole correction. Its k-mesh is 2×2 shifted for structures and 3×3 shifted for energies, which are extrapolated from a Gaussian smearing of 0.2 eV. Each energy had a search for lower electronic states. rev-vdW-DF2's also tested for a magnet, and the other methods have spin only where it found one. In a bond or a structure the slab's atoms are marked (s) and the layer's (l), and z is from the slab's highest atom under the layer alone. Atoms count as bonded within 1.22 times the sum of their covalent radii plus 0.1 Å, and hollows of different stacking aren't told apart. Wavenumbers are with the slab held still, so by the reduced mass the stretch of a bond to one of its atoms is too low, by up to about half where that atom is much the lighter. The layer is held still too, so the stretch of a heavy atom's bond to one of its light atoms can be several times too low. The layer's copies are spectators, and whatever the equation names is added to them. Every structure has that same count, which stay whole on the slab but are arranged anew, and its energy is taken against the layer alone, as its own search arranged it, which needn't be the lowest way. What is added can squeeze the spectators into the rest of a small cell, which can cost more than on a wide face at this coverage. Only a metal atom that is added, bare or in a complex, may bond to spectators, and not if one of its ligands is their like. Any other bond to one counts as another species, and so as another step. Whether such a layer would form, or last at a process's temperature, isn't tested here. Each reactant and product is at its lowest found, in a cell of its own with the whole layer. But Co(CH2CHCH2)(CO)3* was sought by landing the free molecule, so a lower form may lie behind a barrier. A path may pass through such a form, and the values still count from the given one.", "the_layer_alone_in_rev-vdW-DF2": {"copies_by_their_bonds": {"C to 1 Si": 8}, "it_rebuilds_the_face": "It moves atoms of the slab by up to about 0.9 Å."}, "search": "The learned potential PET-MAD began 18 scans and 40 guesses with the bonds half made, tried tops in 144 further arrangements of the spectators, and refined the lowest. DFT tried 1 of its lowest paths, and a lower one may exist. Moves between sites, of the spectators too, are taken to be faster than the step.", "known_errors": ["Against 15 barriers of small molecules on Ru, Rh, Ir and NiAl, derived from measurements (three are those of functionals that match molecular beams, one of them RPBE), the mean absolute error was 0.41 eV (46% of the mean size) in rev-vdW-DF2, 0.50 (55%) in r²SCAN+rVV10, 0.35 (39%) in optB88-vdW and 0.16 (18%) in RPBE. On average rev-vdW-DF2 put the 7 from the gas 0.56 eV (77%) too low, the 5 splittings on the surface 0.29 eV (31%) too low and the 3 recombinations 0.28 eV (22%) too high. In rev-vdW-DF2, 29 differences between them of over 0.2 eV (0.87 on average) were 58% off, and 86% had the right sign. So rev-vdW-DF2 missed our pass mark (0.2 eV and 25%, with differences under 50% off and 85% right in sign). RPBE met it. Trends between faces are barely tested. No measured case had a halogen, a precursor or a large ligand, or was on Mo or a silicide.", "In all 26 whole reactions that were checked against tabulated enthalpies (of metal halides, carbonyls and RuO₄), all four methods put the way from the gaseous precursor to the film too far uphill, by a mean 1.6 to 1.9 eV a molecule (47% to 57% of the mean size). Their spread doesn't show this error, and how it's shared among the steps is unknown.", "That check is of clean faces. Among spectators only two values were checked, water's binding among O on Ru and CO's barrier to burning among O on Rh (with 0.44 of a layer, against the measured 0.5), and the mean absolute error was 0.18 eV (20% of the mean size) in rev-vdW-DF2, 0.33 (37%) in r²SCAN+rVV10, 0.18 (21%) in optB88-vdW and 0.27 (30%) in RPBE. These are too few for a pass.", "A lower arrangement may exist. A fragment that is no step's reactant has seldom had such a start.", "It found one for 1 of the 2 that had none.", "In 14 random cases with no spin in the narrower cells, VASP's r²SCAN+rVV10 gave the saddles' heights over their two ends within 0.008 eV of this program's on average (1.0% of their mean size), and 0.04 eV at worst."], "outcome": "On the lowest proposed path DFT couldn't converge this step's saddle, so the barrier is only an estimate, which may be too high or too low. The top is no stationary point: DFT relaxed it with its reacting coordinates held where PET-MAD's path was highest, and with springs on any other bond within the adsorbate that was about to part. Its distances from the slab were held too, as a first relaxation slid away from that point or was otherwise unsound. ", "top_above_the_reactants_eV": {"clean": {"rev-vdW-DF2": 0.27, "r²SCAN+rVV10": 0.1, "optB88-vdW": 0.43, "RPBE": 0.84}}, "top_above_the_free_molecule_eV": {"clean": {"rev-vdW-DF2": -0.29, "r²SCAN+rVV10": -0.52, "optB88-vdW": -0.26, "RPBE": 1.13}}, "in_rev-vdW-DF2": {"apart": {"Co(CH2CHCH2)(CO)3*": "Co to 1 Co and 1 Si; C to 1 Si; C to 1 Co and 1 Si; O to 1 Si"}, "at_the_top": {"bonds_to_the_slab_Å": {"Co1–Si(s)": [2.47, 2.78], "Co1–Co(s)": [2.48], "C2–Si(s)": [2.14], "C10–Co(s)": [1.83], "C10–Si(s)": [2.17], "O11–Si(s)": [1.83], "C12–Si(s)": [1.96], "C14–Si(s)": [1.88]}, "own_bonds_Å": {"Co1–C2": 2.27, "Co1–C5": 1.96, "C2–C5": 1.48, "Co1–C7": 2.05, "C5–C7": 1.4, "Co1–C10": 1.78, "C10–O11": 1.29, "Co1–C12": 1.86, "C12–O13": 1.2, "C14–O15": 1.17}, "bader_charge_e": -2.3, "bader_charges_e": {"Co1": 0.51, "C2": -0.46, "C5": -0.09, "C7": -0.11, "C10": 0.33, "O11": -1.28, "C12": 0.3, "O13": -1.09, "C14": 0.44, "O15": -1.08}, "work_function_eV": {"the_layer_alone": 4.21, "with_it": 4.39}, "wavenumbers_cm-1": "141i 37 51 92 103 131 150 163 182 190 206 246 336 346 356 379 386 392 405 438 447 491 517 570 673 729 757 887 910 928 987 1003 1152 1219 1351 1375 1405 1481 1704 1843 3005 3047 3054 3086 3131", "to_the_nearest_spectators_Å": ["H4–H(l) 2.12", "H3–H(l) 2.15", "O13–H(l) 2.24"]}}, "notes": ["Co(CH2CHCH2)(CO)3* is bound differently on the clean face (no bond to the slab), so the two faces' values are of unlike states.", "In RPBE the reactant lies above the free molecule at this structure, so barriers and rates from that state mean little there."], "doubts": ["The barrier to getting through the layer from the gas has no estimate here, and may be what limits this step.", "Some of these results are doubtful; see the notes after them."], "notes_on_the_results": {"doubts": ["Co(CH2CHCH2)(CO)3*, with the layer, moves an atom of the slab by about 0.94 Å, so it doesn't simply lie on the face as that was cut.", "The top, with the layer, moves an atom of the slab by about 0.93 Å, so it doesn't simply lie on the face as that was cut."]}, "run_times": ["a search for a fragment's layers with the learned potential PET-MAD (224 atoms): 6,232 s on 16 vCPUs (AMD EPYC).", "anneals by molecular dynamics, and relaxations with a learned potential, and not DFT (176 atoms): 115 s on one shared H100.", "relaxations with a learned potential, and not DFT (176 atoms): 1 s on one shared H100.", "rev-vdW-DF2 relaxation of a slab in our DFT code, 5 runs (176 atoms): 101 to 606 s each on 16 vCPUs (AMD EPYC, Intel Xeon).", "rev-vdW-DF2 single point on a slab in our DFT code, with a search for lower electronic states, 3 runs (176 to 191 atoms): 101 to 2,381 s each on 16 vCPUs (Intel Xeon).", "a search for a fragment's poses with the learned potential PET-MAD (159 atoms): 2,189 s on 16 vCPUs (AMD EPYC).", "a search for a step's saddles with the learned potential PET-MAD, 2 runs (159 to 191 atoms): 3,813 to 10,161 s each on 16 vCPUs (AMD EPYC, Intel Xeon).", "a search for a fragment's poses among spectators with the learned potential PET-MAD (191 atoms): 1,992 s on 16 vCPUs (Intel Xeon).", "rev-vdW-DF2 search for a saddle and its ends in our DFT code, with the learned potential PET-MAD choosing the steps (191 atoms): 7,626 s on 16 vCPUs (Intel Xeon).", "r²SCAN+rVV10 single point on a slab in our DFT code, with a search for lower electronic states, 2 runs (176 to 191 atoms): 411 to 742 s each on 16 vCPUs (AMD EPYC, Intel Xeon).", "optB88-vdW single point on a slab in our DFT code, with a search for lower electronic states, 2 runs (176 to 191 atoms): 136 to 145 s each on 16 vCPUs (AMD EPYC, Intel Xeon).", "RPBE single point on a slab in our DFT code, with a search for lower electronic states, 2 runs (176 to 191 atoms): 73 to 104 s each on 16 vCPUs (AMD EPYC, Intel Xeon).", "rev-vdW-DF2 relaxation of a held top in our DFT code, with the learned potential PET-MAD choosing the steps (191 atoms): 418 s on 16 vCPUs (Intel Xeon).", "rev-vdW-DF2 force constants of an adsorbate by finite differences in our DFT code, 3 runs (191 atoms): 1,203 to 1,426 s each on 16 vCPUs (Intel Xeon)."]}